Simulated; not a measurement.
{"material": "amorphous Ti₀.₉Y₀.₁O₁.₉₅ on SiGe₃", "family": "amorphous insulators on silicon, germanium and other cubic channels", "design": {"channel": "SiGe3", "host": "Ti", "guest": "Y", "share": 0.1, "nitrogen": 0}, "what": "band alignment of amorphous Ti₀.₉Y₀.₁O₁.₉₅ and SiGe₃(001), as the mean of 10 stacks", "method": "A stack is periodic, with two abrupt interfaces on SiGe₃(001), and has no native oxide, interlayer or hydrogen. No fixed charge is added. The insulator has just enough extra anions to take the electrons of the faces' cut bonds. The channel is an unstrained, ordered cell of eight atoms, and not a random alloy. The insulator was melted and quenched between the faces by the learned potential PET-MAD, with every mass set to 25 u, under restraints that keep the channel whole, its back bonds free of anions, the anions apart and the film unpolarised. Then r²SCAN relaxed it for up to about eight steps at one k-point, with the channel's inner planes held, and lined up the two sides by the potentials at their atoms. The insulator's edges are medians over 6 cells of the glass alone, which PET-MAD quenched and r²SCAN relaxed. They are from PBE0 with 1/ε∞ of exact exchange, in one snapshot of PET-MAD's zero-point and 300 K vibrations. The channel's edges are HSE06's at r²SCAN's lattice, with the valence edge raised as spin–orbit coupling raises r²SCAN's. The code is our DFT code, but for the channel's lattice and spin–orbit shift and the glass's ε∞, which are VASP's. VASP is version 6.6.1, in our patched build r9 for the channel, and our patched build r10 for the permittivity. Stacks and cells of the glass are tested by their structures, with limits of our own, and those that fail are left out of the means. A stack fails if no chain of bonds leads through its insulator, if it holds a molecule of N₂, or if it partly crystallised. A cell of the glass fails for either of the last two reasons, and also counts as partly crystallised if neighbouring cations' bond-order vectors q₆ overlap by over 0.5 on average. One with a bond between two anions is also run in r²SCAN on 2×2×2 k-points, and fails unless it has a gap of at least 0.5 eV there. Any that fail several tests are counted under only one. The method's own check against measurements was made without these tests. In 4 of the 6 cells of the glass that count, the conduction edge passes over a different number of empty levels in the snapshot than at rest, so its shift with the vibrations is partly a change of level. PET-MAD gives forces in two ways, as the gradient of its energy and by a quicker direct prediction, which needn't agree with it. The glass alone was quenched with the gradient. The stacks, and the glasses in the method's own check against measurements, were quenched with the direct forces. On average, the middles of the stacks' films are 96% as dense as the glass. In 2 of the 10 stacks that count, the potential bends inside the channel as if that had lost electrons to the film. The optical permittivity is from r²SCAN in VASP.", "check_against_measurements": {"summary": "This method failed its check, against internal photoemission from one group on 12 channels and photoemission from seven groups on silicon. Between channels, a change in the insulator's conduction edge over the channel's valence edge was 0.68 eV off (root mean square), where 0.5 was allowed and predicting no change gives 0.70. A change of insulator was 0.69 eV off for electrons, against 0.64, and 0.87 for holes, against 0.92. Without silica, both were about twice as far off as predicting no change. Against internal photoemission, the conduction edges of insulators other than silica lay 0.5 eV too low on silicon, on average, and 0.5 eV too high on germanium. Barriers for holes were 0.7 eV too high on average, and Al₂O₃'s and HfO₂'s on silicon 0.9 to 2.3 eV too high. Nine of the alloy channels weren't compared, SiGe among them. The channel's gap, which the barrier for electrons subtracts, is unchecked, as are the density, the permittivity and the bonds.", "properties": {}}, "caveats": ["The potential feels no long-range field, and it sets where the ions near the interface end up, and so the interface's dipole. Melting eight pairs again in r²SCAN moved their mean barriers by up to 0.7 eV, and the standard errors leave that out.", "A stack has a gap if r²SCAN gives it over 0.3 eV at its one k-point. The others are averaged in, and the mean is unsound if they are the majority.", "By our own rule, a cell is partly crystallised if its cations' strongest Bragg peak is over half a perfect crystal's. Glassy ones have 0.15 to 0.4 of it, and some lie between.", "The hybrid's gaps of these glasses can miss those of real films by about 2 eV either way. Silica's is 9.9 eV against a measured 8.9 (Afanas'ev and Stesmans, 2000)."], "percent_of_stacks_with_a_gap": 100.0, "channel_gap_ev": 0.817, "values": {"electron_barrier_ev": 1.003, "hole_barrier_ev": 3.081, "insulator_gap_ev": 4.901, "density_g_cm3": 3.487, "optical_permittivity": 4.427}, "standard_errors_of_sampling": {"electron_barrier_ev": 0.082, "hole_barrier_ev": 0.082, "insulator_gap_ev": 0.052, "density_g_cm3": 0.032, "optical_permittivity": 0.047}, "standard_deviation_between_stacks_ev": 0.242, "with_the_glass_edges_from": {"r2scan": {"electron_barrier_ev": 0.28, "hole_barrier_ev": 2.373}, "hse06": {"electron_barrier_ev": 0.837, "hole_barrier_ev": 3.017}, "dielectric_dependent_pbe0_at_rest": {"electron_barrier_ev": 1.098, "hole_barrier_ev": 3.288}}, "tests_of_the_structures": {"stacks": {"calculated": 10, "passed": 10}, "cells_of_the_glass": {"calculated": 6, "passed": 6}}, "definitions": "The barrier for holes is the channel's valence edge less the insulator's, and that for electrons is the insulator's conduction edge less the channel's. By our own rule, the glass's valence edge passes over one filled level for every 20 anions, which in oxides usually puts it 0.2 to 0.7 eV under the highest, and with nitrogen can put it further. Its conduction edge passes over up to as many empty levels that are spread over fewer than ten atoms.", "run_times": ["r²SCAN and HSE06 on the channel's crystal in our DFT code (8 atoms): 227 s on 16 vCPUs (AMD EPYC).", "melt and quench of the insulator on the channel with PET-MAD, 10 runs (225 atoms): 812 to 1,504 s each on 16 vCPUs (AMD EPYC, Intel Xeon).", "r²SCAN relaxation of the stack in our DFT code, 10 runs (225 atoms): 201 to 910 s each on 16 vCPUs (AMD EPYC, Intel Xeon).", "melt, quench and vibrations of the glass with PET-MAD, on its energy's gradient, 6 runs (106 atoms): 2,043 to 2,252 s each on 4 vCPUs (Intel Xeon).", "r²SCAN relaxation of the glass in our DFT code, 6 runs (106 atoms): 168 to 491 s each on 16 vCPUs (AMD EPYC, Intel Xeon).", "levels of the glass in our DFT code, once with HSE06 and twice with dielectric-dependent PBE0, 6 runs (106 atoms): 276 to 435 s each on 16 vCPUs (AMD EPYC)."]}